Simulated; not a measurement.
{"formula": "Pd2Sb", "space_group": "Cmc2_1", "property": "surface energy and work function", "of": {"face": "(1 3 0)", "termination": "half a plane of Pd, with Pd at 0.31 Å beneath it as cut"}, "method": {"name": "r²SCAN on a slab", "program": "our DFT code"}, "notes": ["The cut leaves half of one plane on each side, and a face that ends in a whole plane can have very different values.", "The cut breaks 19.7 Pd–Sb (2.64 to 2.85 Å) and 16.9 Pd–Pd (2.91 to 3.05 Å) bonds per nm², for the two new faces together.", "The slab is bare and stoichiometric. A learned potential (PET-OMat) chose its cut and starting positions, from which r²SCAN relaxed it.", "The values leave out spin–orbit coupling."], "caution": "Some of these results are doubtful; see the notes after them.", "structure": {"cell": {"a": 3.459, "b": 17.542, "c": 6.958}, "sites": [["Pd", "4a", 0, 0.0384, 0], ["Pd", "4a", 0, 0.1752, 0.3969], ["Pd", "4a", 0, 0.3298, 0.5506], ["Pd", "4a", 0, 0.4135, 0.1772], ["Sb", "4a", 0, 0.2048, 0.7768], ["Sb", "4a", 0, 0.4426, 0.806]], "relaxed_in": "r²SCAN", "starting_structure": "a calculated one from the Materials Project", "slab": {"atoms": 48, "thickness_A": 11.9, "surface_cell": {"a": 6.96, "b": 10.19, "gamma": 90.0}}}, "values": {"surface_energy_J_per_m2": null, "work_function_eV": null}, "ground_state": {"method": "r²SCAN", "program": "our DFT code", "energy_above_hull_meV_per_atom": 0, "magnetic_order": "none"}, "notes_on_the_results": {"notes": ["More than 3.5 Å below the face, neighbouring atoms move 1.7 Å against each other as the slab relaxes, so it may no longer be a piece of this crystal. So its figures are unreliable, and none is given as a value.", "The remaining notes are on the crystal's structure and ground state.", "An estimate puts this formula's other structure higher. It rests on a stored DFT result in ABINIT's r²SCAN, shifted by a fit to the scale of our DFT code's r²SCAN. Only the shift depends on a structure that a learned potential relaxed."], "on_the_method": {"known_error": "None applies, since it gives no value."}}, "run_times": {"this_property": ["The learned potential PET-OMat, first guess at the structure, which DFT may not use (12 atoms): 7 s on 4 vCPUs (AMD EPYC).", "The learned potential PET-OMat, screening and relaxations of candidate slabs, 4 runs (at most 112 atoms): from 31 s (1 face) to 5.5 min (15 faces) on 16 vCPUs (AMD EPYC), summing to 7.8 min.", "Our DFT code, r²SCAN relaxation in a fixed cell, 4 runs (cell with vacuum): from 51 s (24 atoms, 66 k-points, 5 steps) to 6.3 min (48 atoms, 24 k-points, 17 steps) on 16 vCPUs (AMD EPYC), summing to 12 min.", "Our DFT code, r²SCAN single point, 7 runs: from 45 s (12 atoms, 1,056 k-points) to 3.0 min (72 atoms, 32 k-points, cell with vacuum) on 16 vCPUs (AMD EPYC), summing to 11 min.", "Together these used 8.4 vCPU-hours.", "These runs were for 4 cuts of its faces together."]}}